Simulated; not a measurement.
{"formula": "Ba2In2O5", "space_group": "Pmm2", "property": "second-order optical susceptibility", "method": {"name": "r²SCAN perturbation theory to third order, for the electrons at low frequency with the ions held", "program": "The DFT code, with our own scripts for the figures over directions", "known_error": "In our tests on CdTe, ZnGeP₂, GaAs and ZnO, whose gaps in r²SCAN are under 1.5 eV, the largest entries were 1.2, 1.2, 1.35 and 3.2 times those measured with infrared light (ZnO's by Zu et al., arXiv:2304.14532), and a smaller entry was far rougher."}, "notes": ["The response has local fields but no excitons, and keeps r²SCAN's own gap, which is about 0.9 eV on its k-mesh, though a mesh can miss the band edges.", "d is half of χ⁽²⁾, in Voigt's notation with x, y and z along a, b and c. Symmetry, and Kleinman's at low frequency, gives the entries that aren't listed, and all change sign in the inverted crystal.", "A powder's d is Kurtz and Perry's root mean square over orientations, which ignores phase matching. The largest d is a size, without its sign.", "The remaining notes are on the crystal's structure and ground state.", "The gap of an oxide of Zn, Cd, In or tetravalent Sn in r²SCAN is often half the real one."], "caution": "The crystal's structure or ground state is in some doubt; see the notes after the results.", "values": {"powder_d_pm_per_V": 4.05, "largest_d_with_pump_and_harmonic_polarised_alike_pm_per_V": 5.83, "light_polarised_for_that_d": "at θ = 55° from z and φ = 0° from x", "d_pm_per_V": {"d31": -5.06, "d32": -3.03, "d33": 0.09}, "refractive_indices_for_light_polarised": {"along a": 2.116, "along b": 2.15, "along c": 2.02}, "miller_ratio_pm_per_V": 0.104}, "structure": {"cell": {"a": 4.12, "b": 8.627, "c": 4.253}, "sites": [["Ba", "2g", 0, 0.2176, 0], ["In", "1c", 0.5, 0, 0.4905], ["In", "1d", 0.5, 0.5, 0.5727], ["O", "1a", 0, 0, 0.5058], ["O", "1b", 0, 0.5, 0.7631], ["O", "1c", 0.5, 0, 0.9905], ["O", "2h", 0.5, 0.2723, 0.4477]], "relaxed_in": "r²SCAN", "starting_structure": "a calculated one from the Alexandria database"}, "ground_state": {"method": "r²SCAN", "program": "dft", "energy_above_hull_meV_per_atom": 60, "magnetic_order": "none"}, "notes_on_the_results": {"notes": ["Miller's ratio is the powder's d over the cube of the mean linear susceptibility. The run bounds its own numerical error at 0.02 pm/V in an entry of d.", "The remaining notes are on the crystal's structure and ground state.", "Another structure of this formula, one from the Materials Project in space group Ima2, lies 59 meV per atom below the crystal."]}, "run_times": {"this_property": ["r²SCAN DFPT Raman tensors and χ⁽²⁾ with their ground state (9 atoms, 108 k-points, 256-point k-mesh for the density and further k-points of its own for the field's response): 2.3 min on 16 vCPUs (Intel Xeon)."]}}